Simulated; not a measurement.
{"formula": "C12H14MgN4O10", "space_group": "P-1", "property": "electric field gradients and quadrupole couplings", "method": {"name": "r²SCAN+rVV10", "program": "dft", "known_error": "In our tests on 74 crystals, 83 quadrupole couplings of various elements lay typically 10% from the measured ones, and within 25% four times in five, though small ones can be far off."}, "notes": ["The gradients are for atoms at rest. Vzz is the tensor's principal value of largest size. A coupling is the size of eQVzz/h, for the isotope's tabulated quadrupole moment Q (Stone, IAEA, INDC(NDS)-0833, 2021). A site's number counts its element's sites in the structure's order.", "Our tests had no ²H, and no ¹⁴N in a molecule. Where water or a CH₃, NH₃ or NH₄ group turns, a measured coupling is an average, and can be far smaller.", "The remaining notes are on the crystal's structure and ground state.", "In a crystal of molecules, the gap in r²SCAN+rVV10 was typically 35 to 45% narrower than by G₀W₀ in our tests."], "caution": "Some of these results are doubtful; see the notes after them.", "structure": {"cell": {"a": 4.819, "b": 8.826, "c": 9.276, "alpha": 105.82, "beta": 99.23, "gamma": 93.32}, "sites": [["Mg", "1a", 0, 0, 0], ["C", "2i", 0.0153, 0.6826, 0.3818], ["C", "2i", 0.0254, 0.5942, 0.2233], ["C", "2i", 0.0902, 0.8699, 0.6041], ["C", "2i", 0.1266, 0.239, 0.3949], ["C", "2i", 0.2369, 0.0189, 0.7149], ["C", "2i", 0.3178, 0.2596, 0.288], ["O", "2i", 0.1519, 0.0695, 0.8381], ["O", "2i", 0.2967, 0.1577, 0.1608], ["O", "2i", 0.27, 0.8214, 0.9961], ["O", "2i", 0.4372, 0.0876, 0.6774], ["O", "2i", 0.4949, 0.379, 0.3358], ["N", "2i", 0.1639, 0.3523, 0.5336], ["N", "2i", 0.172, 0.817, 0.4651], ["H", "2i", 0.0928, 0.5226, 0.8068], ["H", "2i", 0.0678, 0.3394, 0.853], ["H", "2i", 0.2435, 0.5813, 0.2084], ["H", "2i", 0.3311, 0.873, 0.4291], ["H", "2i", 0.3123, 0.4506, 0.5682], ["H", "2i", 0.3647, 0.8317, 0.0997], ["H", "2i", 0.4248, 0.8188, 0.9383]], "relaxed_in": "r²SCAN+rVV10", "starting_structure": "a measured one from the Crystallography Open Database"}, "values": {"sites": {"Mg": {"Vzz_1e21_V_per_m2": -0.85, "asymmetry": 0.19, "isotope": "25Mg", "quadrupole_coupling_size_MHz": 4.1, "highest_NQR_line_MHz": 1.22}, "C1": {"Vzz_1e21_V_per_m2": -2.31, "asymmetry": 0.61}, "C2": {"Vzz_1e21_V_per_m2": 1.76, "asymmetry": 0.19}, "C3": {"Vzz_1e21_V_per_m2": -2.17, "asymmetry": 0.4}, "C4": {"Vzz_1e21_V_per_m2": -2.15, "asymmetry": 0.37}, "C5": {"Vzz_1e21_V_per_m2": 3.22, "asymmetry": 0.01}, "C6": {"Vzz_1e21_V_per_m2": 3.12, "asymmetry": 0.09}, "O1": {"Vzz_1e21_V_per_m2": -13.4, "asymmetry": 0.59, "isotope": "17O", "quadrupole_coupling_size_MHz": 8.31, "highest_NQR_line_MHz": 2.35}, "O2": {"Vzz_1e21_V_per_m2": -12.1, "asymmetry": 0.79, "isotope": "17O", "quadrupole_coupling_size_MHz": 7.51, "highest_NQR_line_MHz": 2.06}, "O3": {"Vzz_1e21_V_per_m2": -13.4, "asymmetry": 0.84, "isotope": "17O", "quadrupole_coupling_size_MHz": 8.29, "highest_NQR_line_MHz": 2.25}, "O4": {"Vzz_1e21_V_per_m2": -12.8, "asymmetry": 0.59, "isotope": "17O", "quadrupole_coupling_size_MHz": 7.9, "highest_NQR_line_MHz": 2.24}, "O5": {"Vzz_1e21_V_per_m2": -13.9, "asymmetry": 0.48, "isotope": "17O", "quadrupole_coupling_size_MHz": 8.59, "highest_NQR_line_MHz": 2.47}, "N1": {"Vzz_1e21_V_per_m2": 3.2, "asymmetry": 0.83, "Vzz_axis": "at 90° to the line to its nearest atom, an H", "isotope": "14N", "quadrupole_coupling_size_MHz": 1.58, "highest_NQR_line_MHz": 1.51}, "N2": {"Vzz_1e21_V_per_m2": 3.33, "asymmetry": 0.97, "Vzz_axis": "at 89° to the line to its nearest atom, an H", "isotope": "14N", "quadrupole_coupling_size_MHz": 1.64, "highest_NQR_line_MHz": 1.63}, "H1": {"Vzz_1e21_V_per_m2": 2.71, "asymmetry": 0.04, "isotope": "2H", "quadrupole_coupling_size_MHz": 0.187, "highest_NQR_line_MHz": 0.142}, "H2": {"Vzz_1e21_V_per_m2": 2.65, "asymmetry": 0.03, "isotope": "2H", "quadrupole_coupling_size_MHz": 0.183, "highest_NQR_line_MHz": 0.139}, "H3": {"Vzz_1e21_V_per_m2": 2.79, "asymmetry": 0.05, "isotope": "2H", "quadrupole_coupling_size_MHz": 0.193, "highest_NQR_line_MHz": 0.147}, "H4": {"Vzz_1e21_V_per_m2": 2.54, "asymmetry": 0.14, "isotope": "2H", "quadrupole_coupling_size_MHz": 0.176, "highest_NQR_line_MHz": 0.138}, "H5": {"Vzz_1e21_V_per_m2": 2.56, "asymmetry": 0.12, "isotope": "2H", "quadrupole_coupling_size_MHz": 0.177, "highest_NQR_line_MHz": 0.138}, "H6": {"Vzz_1e21_V_per_m2": 3.83, "asymmetry": 0.1, "isotope": "2H", "quadrupole_coupling_size_MHz": 0.265, "highest_NQR_line_MHz": 0.205}, "H7": {"Vzz_1e21_V_per_m2": 3.26, "asymmetry": 0.13, "isotope": "2H", "quadrupole_coupling_size_MHz": 0.225, "highest_NQR_line_MHz": 0.176}}}, "ground_state": {"method": "r²SCAN+rVV10", "program": "dft", "energy_above_hull_meV_per_atom": 116, "magnetic_order": "none"}, "notes_on_the_results": {"notes": ["By Löwdin's projections, N1's p orbital along the axis of Vzz holds 1.18 electrons, and the two across it 1.39 each on average; N2's p orbital along the axis of Vzz holds 1.18 electrons, and the two across it 1.39 each on average. These counts move charge from anions to cations, so they compare only between sites with like neighbours, and to about 0.03 electron. In our tests such counts followed large changes of a gradient, but not always those of about 10%.", "Where the asymmetry is near 1, Vzz's sign and axis say little."]}, "run_times": {"this_property": ["r²SCAN+rVV10 single point with electric field gradients (41 atoms, 128 k-points): 16 s on 16 vCPUs (Intel Xeon).", "r²SCAN+rVV10 single point (41 atoms, 128 k-points): 37 s on 16 vCPUs (Intel Xeon).", "Together these used 14 vCPU-minutes."]}}